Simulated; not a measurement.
{"formula": "Cd5TeS4", "space_group": "P3m1", "property": "electric field gradients and quadrupole couplings", "method": {"name": "r²SCAN+rVV10", "program": "dft", "known_error": "In our tests on 74 crystals, 83 quadrupole couplings of various elements lay typically 10% from the measured ones, and within 25% four times in five, though small ones can be far off."}, "notes": ["The gradients are for atoms at rest. Vzz is the tensor's principal value of largest size. A coupling is the size of eQVzz/h, for the isotope's tabulated quadrupole moment Q (Stone, IAEA, INDC(NDS)-0833, 2021). A site's number counts its element's sites in the structure's order.", "Spin–orbit coupling is left out, which can move the gradients at and beside Te. In our tests it moved some heavy elements' by next to nothing, and Bi's in Bi₂Se₃ by over half.", "The remaining notes are on the crystal's structure and ground state.", "With spin–orbit coupling a gap in r²SCAN+rVV10 is usually too narrow, so it needn't be nearer the real one than the gap without."], "caution": "The crystal's structure or ground state is in some doubt; see the notes after the results.", "structure": {"cell": {"a": 4.233, "c": 34.508}, "sites": [["Cd", "1a", 0, 0, 0], ["Cd", "1a", 0, 0, 0.1915], ["Cd", "1a", 0, 0, 0.3827], ["Cd", "1a", 0, 0, 0.5739], ["Cd", "1a", 0, 0, 0.7868], ["Cd", "1b", "1/3", "2/3", 0.0959], ["Cd", "1b", "1/3", "2/3", 0.2871], ["Cd", "1b", "1/3", "2/3", 0.4783], ["Cd", "1b", "1/3", "2/3", 0.6689], ["Cd", "1b", "1/3", "2/3", 0.8821], ["Te", "1a", 0, 0, 0.7051], ["Te", "1a", 0, 0, 0.9183], ["S", "1a", 0, 0, 0.1178], ["S", "1a", 0, 0, 0.309], ["S", "1a", 0, 0, 0.5002], ["S", "1b", "1/3", "2/3", 0.0222], ["S", "1b", "1/3", "2/3", 0.2134], ["S", "1b", "1/3", "2/3", 0.4046], ["S", "1b", "1/3", "2/3", 0.5959], ["S", "1b", "1/3", "2/3", 0.809]], "relaxed_in": "r²SCAN+rVV10", "starting_structure": "a calculated one from the Materials Project"}, "values": {"sites": {"Cd1": {"Vzz_1e21_V_per_m2": 2.85, "asymmetry": 0.0}, "Cd2": {"Vzz_1e21_V_per_m2": -0.017, "asymmetry": 0.0}, "Cd3": {"Vzz_1e21_V_per_m2": -0.043, "asymmetry": 0.0}, "Cd4": {"Vzz_1e21_V_per_m2": -0.074, "asymmetry": 0.0}, "Cd5": {"Vzz_1e21_V_per_m2": 2.78, "asymmetry": 0.0}, "Cd6": {"Vzz_1e21_V_per_m2": -0.043, "asymmetry": 0.0}, "Cd7": {"Vzz_1e21_V_per_m2": -0.034, "asymmetry": 0.0}, "Cd8": {"Vzz_1e21_V_per_m2": -0.063, "asymmetry": 0.0}, "Cd9": {"Vzz_1e21_V_per_m2": -1.68, "asymmetry": 0.0}, "Cd10": {"Vzz_1e21_V_per_m2": -1.72, "asymmetry": 0.0}, "Te1": {"Vzz_1e21_V_per_m2": 17.4, "asymmetry": 0.0}, "Te2": {"Vzz_1e21_V_per_m2": 17.2, "asymmetry": 0.0}, "S1": {"Vzz_1e21_V_per_m2": -1.02, "asymmetry": 0.0, "Vzz_axis": "along c (towards a neighbouring Cd)", "isotope": "33S", "quadrupole_coupling_size_MHz": 1.72, "highest_NQR_line_MHz": 0.858}, "S2": {"Vzz_1e21_V_per_m2": -1.02, "asymmetry": 0.0, "Vzz_axis": "along c (towards a neighbouring Cd)", "isotope": "33S", "quadrupole_coupling_size_MHz": 1.72, "highest_NQR_line_MHz": 0.858}, "S3": {"Vzz_1e21_V_per_m2": -1.01, "asymmetry": 0.0, "Vzz_axis": "along c (towards a neighbouring Cd)", "isotope": "33S", "quadrupole_coupling_size_MHz": 1.7, "highest_NQR_line_MHz": 0.85}, "S4": {"Vzz_1e21_V_per_m2": -1.14, "asymmetry": 0.0, "Vzz_axis": "along c (towards a neighbouring Cd)", "isotope": "33S", "quadrupole_coupling_size_MHz": 1.92, "highest_NQR_line_MHz": 0.959}, "S5": {"Vzz_1e21_V_per_m2": -1.03, "asymmetry": 0.0, "Vzz_axis": "along c (towards a neighbouring Cd)", "isotope": "33S", "quadrupole_coupling_size_MHz": 1.72, "highest_NQR_line_MHz": 0.861}, "S6": {"Vzz_1e21_V_per_m2": -1.02, "asymmetry": 0.0, "Vzz_axis": "along c (towards a neighbouring Cd)", "isotope": "33S", "quadrupole_coupling_size_MHz": 1.71, "highest_NQR_line_MHz": 0.856}, "S7": {"Vzz_1e21_V_per_m2": -0.68, "asymmetry": 0.0, "Vzz_axis": "along c (towards a neighbouring Cd)", "isotope": "33S", "quadrupole_coupling_size_MHz": 1.14, "highest_NQR_line_MHz": 0.569}, "S8": {"Vzz_1e21_V_per_m2": -0.79, "asymmetry": 0.0, "Vzz_axis": "along c (towards a neighbouring Cd)", "isotope": "33S", "quadrupole_coupling_size_MHz": 1.32, "highest_NQR_line_MHz": 0.659}}}, "ground_state": {"method": "r²SCAN+rVV10", "program": "dft", "energy_above_hull_meV_per_atom": 31, "magnetic_order": "none"}, "notes_on_the_results": {"notes": ["By Löwdin's projections, S1's p orbital along the axis of Vzz holds 1.76 electrons, and the two across it 1.75 each on average; S4's p orbital along the axis of Vzz holds 1.75 electrons, and the two across it 1.74 each on average; S5's p orbital along the axis of Vzz holds 1.76 electrons, and the two across it 1.75 each on average. These counts move charge from anions to cations, so they compare only between sites with like neighbours, and to about 0.03 electron. In our tests an imbalance of under 0.2 electron followed the gradient poorly.", "The remaining notes are on the crystal's structure and ground state.", "Another structure of this formula, one from the Materials Project in space group I-4m2, lies 8 meV per atom below the crystal.", "In r²SCAN+rVV10, a gap as narrow as this crystal's is often half the real one, or less."]}, "run_times": {"this_property": ["r²SCAN+rVV10 single point with electric field gradients (20 atoms, 144 k-points): 23 s on 16 vCPUs (AMD EPYC).", "r²SCAN+rVV10 single point (20 atoms, 144 k-points): 38 s on 16 vCPUs (AMD EPYC).", "Together these used 16 vCPU-minutes."]}}